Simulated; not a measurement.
{"formula": "KCaHoBr6", "space_group": "P-31c", "property": "effective masses", "method": {"name": "r²SCAN+rVV10 without spin–orbit coupling or phonons, as the bare bands' conductivity masses, averaged over each edge's carriers at 300 K", "program": "Our DFT code and BoltzTraP2 26.3.1"}, "notes": ["A carrier's mass is the harmonic mean over directions.", "The distance to the next band is the least at one k-point, among the states within 0.1 eV of the edge.", "Real 4f levels, which are left out, can lie within the gap, and then take the place of a band edge.", "Coordinates of k are in the reciprocal axes of the conventional cell.", "The remaining notes are on the crystal's structure and ground state.", "Ho is calculated as trivalent, with its 4f electrons held in the core, so their moment and levels are left out. Its PAW file is pslibrary's, regenerated with an added f projector that was set by agreement with VASP.", "The gap in r²SCAN+rVV10 is usually too narrow, but the 4f levels that are left out, above all Pr's and Tb's, can really lie inside a wide gap, and make the real one narrower still."], "caution": "Some of these results are doubtful; see the notes after them.", "values": {"electron_mass_mₑ": 3.5, "electron_masses_by_direction_mₑ": {"in the ab plane": 2.7, "along c": 9.3}, "electron_density_of_states_mass_mₑ": 6.3, "effective_density_of_conduction_states_at_300_K_per_cm3": 3.9e+20, "conduction_bottom_at": "M", "distance_to_the_next_conduction_band_eV": 0.0, "hole_mass_mₑ": 3.4, "hole_masses_by_direction_mₑ": {"in the ab plane": 15, "along c": 1.3}, "hole_density_of_states_mass_mₑ": 8.5, "effective_density_of_valence_states_at_300_K_per_cm3": 6.2e+20, "valence_top_at": "near k = (0.22, 0, 0)", "distance_to_the_next_valence_band_eV": 0.0}, "structure": {"cell": {"a": 7.321, "c": 13.61}, "sites": [["K", "2b", 0, 0, 0], ["Ca", "2c", "1/3", "2/3", 0.25], ["Ho", "2d", "2/3", "1/3", 0.25], ["Br", "12i", 0.0106, 0.373, 0.6316]], "relaxed_in": "r²SCAN+rVV10", "starting_structure": "a calculated one from the Alexandria database"}, "ground_state": {"method": "r²SCAN+rVV10", "program": "our DFT code", "energy_above_hull_meV_per_atom": 9, "magnetic_order_without_4f_moments": "none"}, "notes_on_the_results": {"on_the_method": {"known_error": "We have no test on bands as narrow as its electrons' and holes', whose masses depend strongly on the functional, and whose real carriers often hop as small polarons."}}, "run_times": {"this_property": ["Our DFT code, r²SCAN+rVV10 single point with band energies, 6 runs (18 atoms, 32 k-points): from 9 s (bands at 17 k-points) to 55 s (bands at 320 k-points) on 16 vCPUs (Intel Xeon), summing to 3.2 min.", "Our DFT code, r²SCAN+rVV10 single point with band energies (18 atoms, 32 k-points, bands at 1 k-point): 23 s on 4 vCPUs (Intel Xeon).", "BoltzTraP2, band interpolation and Boltzmann transport (18 atoms, 16 bands, 374 irreducible k-points): 11 s on 4 vCPUs (AMD EPYC).", "Together these used 54 vCPU-minutes."]}}